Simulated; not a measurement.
{"formula": "BiScIn2O6", "space_group": "R3", "property": "Pockels effect", "method": {"name": "r²SCAN perturbation theory for χ⁽²⁾, the Raman tensors, the Born charges and the vibrations at Γ, in a clamped cell at 0 K and at low optical frequency", "program": "The DFT code, with our own scripts for combining those by Veithen, Gonze and Ghosez's formula", "known_error": "In our tests on ten bulk crystals with gaps over 1.5 eV in r²SCAN, a main entry was typically 16% from the measured one and 0.6 to 1.3 times it, but three or four times off against films of AlN and GaN, and other entries were rougher."}, "notes": ["r is in Voigt's notation, with x along a and z along c. Symmetry gives the entries that aren't listed, and all change sign in the inverted crystal.", "Each largest value is over all polarisations of the light and directions of the field. The field's sense, which isn't given, is the one that makes r positive, and its parts' signs follow that.", "A field E changes the refractive index n by −n³rE/2.", "Where a cation has a lone pair, as Pb, Bi and Sn can, r²SCAN can greatly overstate the polar distortion, as it did in PbTiO₃ and Sn₂P₂S₆.", "The tests that give the known error had no compound of Bi.", "The values leave out spin–orbit coupling.", "The remaining notes are on the crystal's structure and ground state.", "With spin–orbit coupling a gap in r²SCAN is usually too narrow, so it needn't be nearer the real one than the gap without."], "values": {"largest_r_pm_per_V": 2.37, "largest_n3r_pm_per_V": 27.8, "largest_n3r_over_the_permittivity_along_the_field_pm_per_V": 1.15, "of_the_largest_r": {"light_polarised": "at θ = 86° from z and φ = 26° from x", "field": "at θ = 35° from z and φ = 179° from x", "electrons_part_pm_per_V": 0.12, "ions_part_pm_per_V": 2.25, "clamped_permittivity_along_the_field": 24.2, "vibrations_that_give_most": [{"frequency_cm-1": 113, "part_pm_per_V": 0.57, "kinetic_energy": "48% on Bi and 40% on In"}, {"frequency_cm-1": 274, "part_pm_per_V": 0.46, "kinetic_energy": "49% on O, 39% on Sc and 11% on In"}, {"frequency_cm-1": 299, "part_pm_per_V": 0.36, "kinetic_energy": "50% on O and 47% on Sc"}]}, "r_pm_per_V": {"r13": -1.94, "r33": 1.29, "r22": -1.03, "r11": 0.83, "r51": 0.37, "r41": 0.2}, "electrons_parts_pm_per_V": {"r13": -0.14, "r33": 0.15, "r22": 0.05, "r11": 0.12, "r51": -0.14, "r41": 0.0}, "ions_parts_pm_per_V": {"r13": -1.81, "r33": 1.14, "r22": -1.08, "r11": 0.71, "r51": 0.51, "r41": 0.19}, "refractive_indices_for_light_polarised": {"across c": 2.273, "along c": 2.206}}, "structure": {"cell": {"a": 5.605, "c": 14.685}, "sites": [["Bi", "3a", 0, 0, 0], ["Sc", "3a", 0, 0, 0.4883], ["In", "3a", 0, 0, 0.2759], ["In", "3a", 0, 0, 0.7814], ["O", "9b", 0.0265, 0.6689, 0.5479], ["O", "9b", 0.0344, 0.2954, 0.3859]], "relaxed_in": "r²SCAN", "starting_structure": "a calculated one from the Alexandria database"}, "ground_state": {"method": "r²SCAN", "program": "dft", "energy_above_hull_meV_per_atom": 78, "magnetic_order": "none"}, "notes_on_the_results": {"notes": ["The electrons' response keeps r²SCAN's own gap, which is about 3.1 eV on its k-mesh, though a mesh can miss the band edges. The cell is clamped, as above its acoustic resonances, so the part that a piezoelectric strain adds is left out.", "The product n³r is largest for about the same light and field as r.", "The ratio of n³r to the clamped permittivity along the field is largest for about the same light and field as r.", "The remaining notes are on the crystal's structure and ground state.", "Without spin–orbit coupling, a wide gap in r²SCAN of an oxide of Bi is typically within about 10% of the measured edge of absorption."]}, "run_times": {"this_property": ["r²SCAN DFPT Raman tensors and χ⁽²⁾ with their ground state (10 atoms, 3×3×3 k-mesh, 4×4×4 k-mesh for the density and further k-points of its own for the field's response): 51 s on 16 vCPUs (Intel Xeon).", "r²SCAN DFPT Γ-point phonons, permittivity and Born charges with their ground state (10 atoms, 4×4×4 k-mesh, further k-points of its own for the field's response): 34 s on 16 vCPUs (Intel Xeon).", "Together these used 23 vCPU-minutes."]}}